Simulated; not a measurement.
{"material": "amorphous Sn₇₂Ga₂₈ oxide", "nominal_atomic_percent": {"Ga": 9.79, "O": 65.03, "Sn": 25.17}, "how_its_cells_were_made": "The learned potential PET-MAD-S 1.6 cooled 6 melts of about 102 atoms (starting temperature 3200 to 3600 K) at 71 to 78 K/ps, with its pressure corrected to DFT's, to 45% of their starting temperature, and then to 300 K in a few ps. VASP, in r²SCAN+rVV10 without spin, then relaxed each glass's atoms and volume at 0 K. Springs kept the hot anions from pairing. So fast a quench leaves more disorder than a real glass has, and the composition may really crystallise or unmix.", "cell": "Number 3 of 6. One cell's values scatter about the glass's.", "atoms_in_the_cell": {"Ga": 10, "O": 67, "Sn": 26}, "structure": {"method": "A learned potential's quench, last relaxed in r²SCAN+rVV10 by our DFT code.", "cubic_cell_side_angstrom": 10.922, "positions_angstrom": {"Ga": [[7.96, 4.5, 5.82], [2.87, 10.0, 1.45], [5.11, 6.11, 2.88], [0.56, 8.36, 1.59], [4.75, 1.24, 5.57], [8.48, 9.52, 2.59], [6.89, 7.53, 4.7], [0.23, 0.44, 3.2], [9.33, 1.78, 7.12], [1.62, 3.3, 3.19]], "O": [[4.19, 2.88, 0.43], [3.18, 2.44, 3.35], [5.76, 1.8, 4.13], [4.34, 2.86, 8.61], [8.93, 10.15, 8.15], [5.83, 0.79, 7.04], [9.62, 7.96, 6.83], [6.91, 6.02, 3.27], [9.92, 5.39, 9.54], [2.74, 0.79, 0.68], [7.03, 9.06, 1.41], [1.23, 9.88, 2.7], [3.56, 10.54, 8.77], [0.22, 9.29, 5.16], [5.85, 3.92, 2.1], [8.61, 8.14, 9.86], [4.51, 9.33, 0.73], [9.43, 3.62, 6.81], [3.7, 5.43, 3.81], [10.45, 3.17, 0.02], [9.38, 0.26, 3.09], [1.4, 0.62, 4.67], [8.04, 3.52, 4.18], [9.82, 9.15, 1.25], [1.83, 8.9, 7.2], [2.59, 7.7, 1.97], [6.74, 8.81, 6.29], [4.0, 10.39, 5.73], [6.91, 5.7, 0.52], [3.42, 2.22, 6.24], [4.4, 5.9, 1.11], [0.21, 7.29, 3.12], [2.82, 7.87, 4.8], [8.49, 1.07, 5.71], [1.33, 5.9, 7.84], [0.73, 6.95, 0.32], [9.49, 5.65, 5.38], [6.24, 9.26, 8.94], [1.62, 9.4, 0.23], [5.38, 7.94, 3.66], [7.23, 6.51, 8.48], [4.66, 5.29, 9.31], [0.64, 1.97, 2.24], [8.52, 8.18, 3.97], [1.3, 4.84, 2.22], [3.68, 10.31, 3.13], [0.79, 3.39, 4.87], [6.58, 3.9, 7.12], [8.36, 1.85, 8.68], [0.22, 9.45, 9.05], [1.08, 6.23, 5.33], [7.99, 0.11, 10.82], [5.66, 0.58, 1.59], [2.08, 4.83, 10.41], [3.11, 7.51, 9.44], [8.19, 2.52, 1.78], [6.77, 6.05, 5.86], [7.09, 10.42, 3.69], [6.96, 3.31, 10.13], [0.09, 0.86, 7.1], [3.69, 5.24, 6.88], [5.67, 0.92, 9.78], [10.33, 0.74, 10.65], [9.3, 5.45, 1.34], [1.25, 3.43, 7.47], [4.5, 7.71, 7.18], [1.95, 2.21, 9.53]], "Sn": [[5.1, 9.7, 7.31], [6.17, 10.18, 10.79], [5.57, 5.78, 7.49], [2.61, 7.03, 6.7], [2.04, 6.41, 3.46], [7.88, 8.4, 7.9], [4.78, 2.22, 2.31], [2.36, 9.76, 4.6], [5.52, 9.68, 2.68], [10.17, 7.48, 4.86], [0.13, 4.8, 6.47], [1.54, 1.97, 6.13], [3.75, 1.42, 9.9], [0.09, 5.06, 0.33], [2.78, 4.3, 8.53], [8.32, 6.19, 10.23], [7.83, 4.5, 2.36], [6.36, 2.3, 8.36], [10.68, 9.71, 7.1], [8.61, 2.08, 10.75], [5.42, 4.44, 0.06], [2.17, 9.19, 9.23], [0.98, 1.77, 0.26], [2.79, 6.64, 0.23], [9.57, 9.86, 10.26], [7.83, 1.43, 3.91]]}}, "density": {"method": "The volume that VASP's r²SCAN+rVV10 gave after the learned potential's quench.", "known_error": "It was 4% from the measured density (root mean square) in 45 oxide glasses and dense films.", "g_per_cm3": 6.19}, "thermal_conductivity": {"method": "Calculated by the harmonic theory of Allen and Feldman, in r²SCAN+rVV10 without spin, by our plane-wave PAW DFT code. That relaxed the cell's atoms again at its volume, to 0.003 eV/Å, and found its force constants by perturbation theory, at 500 eV and Γ. They were interpolated to 4×4×4 wavevectors, with the long-ranged forces of the Born charges. A mode's diffusivity sums its couplings to the others by the heat flux, and we gave that sum's delta function a Gaussian's standard deviation of 1.1 meV, which is four spacings of the lower half of the modes. The modes have Bose–Einstein statistics, and the structure is frozen at every temperature. Anharmonicity, the long free paths of sound waves, any electrons' heat and a film's interfaces are left out.", "known_error": "It usually reads low, and it failed its check on films. For about 55 bulk oxide glasses at room temperature, it gave a median 0.8 of the measured value, and 0.65 to 1.1 for eight in ten. About a quarter of those were measured as diffusivities, which we multiplied by our own heat capacities. For 19 oxide and nitride films the median was 0.8 too, but that range was 0.5 to 1.6, and it predicted the changes between one laboratory's films no better than assuming none. In–Zn and In–Ga–Zn oxides read 0.45 to 0.75, and no oxide of Hf or Zr could be checked. Other temperatures are nearly unchecked, and the cold values can be much lower still, as Si₃N₄'s was at 100 K.", "at_300_k_w_per_m_k": 0.797, "along_x_y_and_z_at_300_k_w_per_m_k": [0.842, 0.772, 0.777], "by_temperature_w_per_m_k": {"100 K": 0.428, "150 K": 0.574, "200 K": 0.675, "250 K": 0.747, "300 K": 0.797, "400 K": 0.86, "500 K": 0.894, "600 K": 0.915}}, "dielectric_response": {"method": "Perturbation theory in r²SCAN+rVV10 by our DFT code, on a shifted 2×2×2 mesh, with the ions' part from the harmonic modes at Γ. One soft mode can dominate that part in a cell.", "known_error": "These weren't themselves checked against measurements. In 356 oxide cells both constants were a median 2% above those of a method in VASP, whose static constant erred by about 25% against measured oxides. That one was 1.6 to 1.8 times too high for five of nine films with much La or Zr, and only 0.4 to 0.6 of the four highest measured constants, those of Nb₂O₅, SrTa₂O₆, LaLuO₃ and a bismuth borate.", "electronic_dielectric_constant": 4.1, "static_dielectric_constant": 12.3, "mean_born_charges_e": {"Ga": 3.14, "O": -2.04, "Sn": 4.06}}, "run_times": ["r²SCAN+rVV10 relaxation, perturbation theory with a field and Allen–Feldman sums in our DFT code (103 atoms): 669 s on 16 vCPUs (AMD EPYC)."]}